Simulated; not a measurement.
{"formula": "Ca2YNi4Ga2", "space_group": "C2/m", "property": "Bader charges", "method": {"name": "r²SCAN, with Bader's analysis of the density", "program": "our DFT code", "known_error": "In our tests on over 100 crystals, our DFT code's and VASP's mean charges of an element differed by 0.01 e in the median, and by about 0.3 e at most, in perchlorates, where our DFT code's match a calculation with all the electrons."}, "notes": ["Sites are numbered by element in the order of the structure's list, and are given only where an element's atoms differ by 0.05 e or more.", "A Bader charge is not an oxidation state: in a salt it's usually smaller, and in an alloy it also counts how the atoms share the space.", "Our own script averages the atoms' charges, and gives any maximum of the density on a bond between two like atoms of a non-metal or metalloid to those atoms.", "Electrons between the atoms, as in an electride, count as an atom's unless the density has a maximum there."], "structure": {"cell": {"a": 9.862, "b": 4.099, "c": 8.155, "beta": 100.8}, "sites": [["Ca", "4i", 0.3746, 0, 0.6159], ["Y", "2a", 0, 0, 0], ["Ni", "4i", 0.0853, 0, 0.6454], ["Ni", "4i", 0.2631, 0, 0.9165], ["Ga", "4i", 0.3216, 0, 0.2174]], "relaxed_in": "r²SCAN", "starting_structure": "a calculated one from the Open Quantum Materials Database"}, "values": {"mean_charges_e": {"Ca": 1.29, "Y": 1.66, "Ni": -0.87, "Ga": -0.37}, "charges_of_unlike_sites_e": {"Ni1": -0.96, "Ni2": -0.79}, "mean_basin_volumes_Å3": {"Ca": 13.9, "Y": 17.2, "Ni": 19.2, "Ga": 20.0}}, "ground_state": {"method": "r²SCAN", "program": "our DFT code", "energy_above_hull_meV_per_atom": 48, "magnetic_order": "none"}, "run_times": {"this_property": ["Our DFT code, r²SCAN single point with Bader charges (9 atoms, 576 k-points): 18 s on 16 vCPUs (AMD EPYC)."]}}